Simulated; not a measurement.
{"formula": "GaSn2Bi", "space_group": "R3m", "property": "Bader charges", "method": {"name": "r²SCAN+rVV10, with Bader's analysis of the density", "program": "our DFT code", "known_error": "In our tests on over 100 crystals, our DFT code's and VASP's mean charges of an element differed by 0.01 e in the median, and by about 0.3 e at most, in perchlorates, where our DFT code's match a calculation with all the electrons."}, "notes": ["A Bader charge is not an oxidation state: in a salt it's usually smaller, and in an alloy it also counts how the atoms share the space.", "Our own script averages the atoms' charges, and gives any maximum of the density on a bond between two like atoms of a non-metal or metalloid to those atoms.", "Electrons between the atoms, as in an electride, count as an atom's unless the density has a maximum there.", "The values leave out spin–orbit coupling."], "structure": {"cell": {"a": 4.311, "c": 20.467}, "sites": [["Ga", "3a", 0, 0, 0], ["Sn", "3a", 0, 0, 0.3987], ["Sn", "3a", 0, 0, 0.5931], ["Bi", "3a", 0, 0, 0.8314]], "relaxed_in": "r²SCAN+rVV10", "starting_structure": "a calculated one from the Alexandria database"}, "values": {"mean_charges_e": {"Ga": -0.1, "Sn": 0.11, "Bi": -0.11}, "mean_basin_volumes_Å3": {"Ga": 20.7, "Sn": 27.7, "Bi": 33.7}}, "ground_state": {"method": "r²SCAN+rVV10", "program": "our DFT code", "energy_above_hull_meV_per_atom": 128, "magnetic_order": "none"}, "notes_on_the_results": {"notes": ["The remaining notes are on the crystal's structure and ground state.", "The crystal's relaxation began in space group Cm with 4 atoms in the primitive cell, and ended within 0.03 Å of the higher symmetry of space group R3m."]}, "run_times": {"this_property": ["Our DFT code, r²SCAN+rVV10 single point with Bader charges (4 atoms, 2,048 k-points): 38 s on 16 vCPUs (Intel Xeon)."]}}